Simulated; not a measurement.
{"property": "hyperfine couplings of a paramagnetic defect, as ESR and ENDOR would see them", "host": "bixbyite Y₂O₃", "formula": "Y2O3", "defect": "Ge on a site of Y next to an interstitial H", "symbol": "Ge_Y–H_i", "charge": 1, "spin_S": "1/2", "lies_on": "site 2 of Y's 2 kinds (6 O at a mean 2.28 Å in the crystal)", "method": "Every coupling is calculated by DFT, and not measured, in the plane-wave PAW program VASP 6.6.1 (a patched build), with the tensors as in Szász, Hornos, Marsman and Gali (Phys. Rev. B 88, 075202). Each is under its method's name: the screened hybrid HSE06; DD-PBE0, an unscreened hybrid with a share of 1/ε∞ = 0.267 of exact exchange (with ε∞ from r²SCAN in our DFT code); the meta-GGA r²SCAN; or the GGA PBEsol. With less exact exchange a trapped carrier tends to spread further. The cell has 160 sites, on r²SCAN's lattice from our DFT code, with the Γ point alone, a cutoff of 400 eV and the PAW files Ge_d_GW, H, O and Y_sv. The starting structure and the spin came from an earlier search over sites, shapes and spins, in r²SCAN and HSE06 in our DFT code. HSE06 relaxed it at that spin, aiming at forces under 0.05 eV/Å. Each method was then made self-consistent at that one structure and spin, from HSE06's orbitals. The contact term includes VASP's perturbative term for the core's polarisation at O, which VASP finds with a GGA's potential in every method. It leaves out the frozen core's polarisation at Ge and Y. The calculation is scalar-relativistic, with no spin–orbit coupling, and so has no g shift and no orbital term. It has no vibrations either. Nuclear spins, moments and abundances are from EasySpin's table, after Stone (IAEA INDC(NDS)-0658 and 0650).", "lab_check": "For nuclei other than transition-metal guests' own, the method passed its check against 73 measured couplings of 45 centres: HSE06's median error in a coupling's size was 7%, with 65 within 30%. DD-PBE0's was 7%, r²SCAN's 10% and PBEsol's 19%. HSE06's median error in 16 measured quadrupole couplings' sizes was 8%, and 58 of 71 centres had the point group of their source's model. Signs weren't checked, and many of the measured values were read from abstracts or from others' tables. Another 8 measured centres have no finished calculation.", "known_error": "In tests in HSE06 on a few centres, the largest coupling of the atom with the most spin changed by up to 7% in a cell twice as large (5 centres, in SiC, AlN, Si₃N₄ and HfO₂), by up to 3% with a higher cutoff and finer grids (9 centres), and by under 1% when relaxed further (10). In the first two of those tests, weaker couplings changed by up to 11% and 6%. All of those were at the Γ point. For five more centres in smaller cells of InGaZnO₄, In₂O₃ and ZnO, three of them at a mean-value point, the higher cutoff and finer grids changed none by over 4%. In narrower gaps the spin reaches further, and the errors are larger: for Se⁺ in Si, in PBEsol, 512 sites on a mesh changed the nearest Si's coupling by about 20%, and a weaker one by over a factor of two. Each PAW file was tested on a few small radicals or free ions, against all-electron X2C in PySCF in the same functional, with the coupling's operator by our own code. Each isotope below has VASP's error in a for the worst test with s-like spin, and for the worst with pure p or d spin, whose a comes from polarisation alone, where there was such a test. Those errors are percentages of the all-electron HSE06 value, and a positive one lies on the side away from zero. With p or d spin, much of r²SCAN's and PBEsol's difference from HSE06 in a is this error in the core's treatment, so b and the atoms' spins compare the functionals more fairly. The field gradients weren't tested in that way. Quadrupole couplings of B, Zn, Ga, Ge and In may be somewhat off. Searching 61 defects again, with three times the random moves, found a lower state at 7 of their 183 stable charges (4%).", "definitions": "Couplings are for H = S·A·I, with the state's whole spin S, and include the sign of the isotope's magnetic moment. The isotropic part a is the contact term. The axial part b is half of the dipolar principal value of largest size, so an axial tensor has a + 2b along its axis and a − b across it. At g = 2, 28.0 MHz splits a line by 1 mT. Vzz is the electric field gradient's principal value of largest size, and η is |Vxx − Vyy|/|Vzz|. In the methods other than HSE06, b and Vzz are from the principal values whose axes lie nearest to HSE06's. An atom's spin is the net spin, in electrons, of all the space that is nearer to it than to any other atom, so a vacancy's is shared among its neighbours. The parts by angular momentum are those within its PAW sphere, which misses much of a diffuse orbital and can take in some of a neighbour's. Places are in Å from the defect's middle. They and the axes are in the Cartesian frame of the primitive cell below. A small v is a vacancy.", "notes": ["In the search this charge was never the lowest, at any Fermi level in the gap, so it would be seen only out of equilibrium, as after light or irradiation."], "structure_in_HSE06": {"in_words": "One Ge lies 0.48 Å from a 6-fold site of Y, with 3 O at 1.81 to 1.85 Å and 1 H at 2.11 Å. One H lies between the sites, with 1 O at 0.98 Å. Those two atoms are 2.11 Å apart.", "atoms_as_element_x_y_z_spin": ["Ge 0.40 -0.55 -0.81 0.35", "H -0.40 0.55 0.81 0.16", "O -0.92 1.14 1.39 0.06", "O -0.47 -1.64 -1.97 0.06", "O 1.59 0.50 -1.70 0.08", "O 1.54 -1.39 0.37 0.12", "Y -2.37 -0.45 2.15 0.00", "O -1.23 1.20 -1.82 0.08", "O -1.32 -1.92 0.85 0.04", "Y 0.43 2.76 2.19 0.00", "Y -2.28 2.30 -0.19 0.00", "O 1.55 1.05 3.13 0.00"]}, "spin_on_all_atoms_by_element": {"HSE06": {"Ge": 0.35, "H": 0.16, "O": 0.47, "Y": 0.02}, "DD-PBE0": {"Ge": 0.35, "H": 0.16, "O": 0.47, "Y": 0.02}, "r²SCAN": {"Ge": 0.33, "H": 0.15, "O": 0.49, "Y": 0.02}, "PBEsol": {"Ge": 0.31, "H": 0.15, "O": 0.51, "Y": 0.04}}, "isotopes": {"⁷³Ge": {"I": "9/2", "γ/2π_MHz/T": -1.49, "Q_barn": -0.19, "natural_abundance_percent": 7.73, "tests_on_radicals": {"with s-like spin": {"all_electron_a_in_HSE06_MHz": -209, "VASP's_error_percent": {"HSE06": -3, "r²SCAN": -4, "PBEsol": 0}}, "with pure p spin": {"all_electron_a_in_HSE06_MHz": -60.2, "VASP's_error_percent": {"HSE06": -12, "r²SCAN": -18, "PBEsol": 1}}, "VASP's_error_in_b_in_HSE06_percent": -1}}, "¹H": {"I": "1/2", "γ/2π_MHz/T": 42.577, "natural_abundance_percent": 99.9885, "tests_on_radicals": {"with s-like spin": {"all_electron_a_in_HSE06_MHz": 1440, "VASP's_error_percent": {"HSE06": 0, "r²SCAN": 1, "PBEsol": 0}}}}, "¹⁷O": {"I": "5/2", "γ/2π_MHz/T": -5.774, "Q_barn": -0.0256, "natural_abundance_percent": 0.038, "tests_on_radicals": {"with s-like spin": {"all_electron_a_in_HSE06_MHz": -275, "VASP's_error_percent": {"HSE06": 3, "r²SCAN": 15, "PBEsol": 6}}, "with pure p spin": {"all_electron_a_in_HSE06_MHz": -58.8, "VASP's_error_percent": {"HSE06": 5, "r²SCAN": 69, "PBEsol": 19}}, "VASP's_error_in_b_in_HSE06_percent": 2}}, "⁸⁹Y": {"I": "1/2", "γ/2π_MHz/T": -2.095, "natural_abundance_percent": 100.0, "tests_on_radicals": {"with pure d spin": "none", "with s-like spin": {"all_electron_a_in_HSE06_MHz": -782, "VASP's_error_percent": {"HSE06": 3, "r²SCAN": 4, "PBEsol": 3}}, "VASP's_error_in_b_in_HSE06_percent": 8}}}, "about_the_shells": "No symmetry was imposed on the runs. The approximate point group has those of the crystal's operations that keep the nearby atoms within 0.07 Å (0.2 Å in a flexible network, if its bonds match), and the main spins and their couplings within 15%, in HSE06 or on a mesh if one was run. Spins and tensors are averaged over it, since the supercell and its k-point often have less symmetry than the defect. Where they split like nuclei by more than that, the group found is too low. A shell is the nuclei of one element that lie about as far from the defect's middle and whose principal values match within about 5% of the largest, by symmetry or by chance. Its values are their mean, and its place, neighbours and axis are those of one of them. Only the defect's own atoms, those with the most spin and the most strongly coupled are given, and none that lies nearly as close to the defect's image in the next cell. The values are for one frozen structure, whose spin can be gathered on fewer atoms than ESR finds. A real centre that hops or tunnels between like distortions shows their average, and one on another of the host's sites may differ.", "approximate_point_group": "C1", "shells": [{"nucleus": "⁷³Ge", "count": 1, "role": "the defect's own and the one with the most spin in HSE06", "place_Å": "0.40 -0.55 -0.81", "neighbours": "3 O at 1.81 to 1.85 Å", "spin_on_each_atom": {"HSE06": 0.346, "DD-PBE0": 0.347, "r²SCAN": 0.334, "PBEsol": 0.308}, "spin_in_its_sphere_in_HSE06": {"s": 0.172, "p": 0.148, "d": 0.01}, "isotropic_a_MHz": {"HSE06": -607, "DD-PBE0": -611, "r²SCAN": -586, "PBEsol": -562}, "axial_b_MHz": {"HSE06": -18.2, "DD-PBE0": -18.4, "r²SCAN": -17.4, "PBEsol": -14.8}, "principal_values_in_HSE06_MHz": [-643, -589, -588], "axis_of_b_in_HSE06": "0.60 -0.53 -0.60", "quadrupole_coupling_eQVzz/h_MHz": {"HSE06": -21.1, "DD-PBE0": -21.3, "r²SCAN": -20.1, "PBEsol": -18.5}, "η_in_HSE06": 0.83}, {"nucleus": "¹H", "count": 1, "role": "the defect's own", "place_Å": "-0.40 0.55 0.81", "from_the_nearest_atom_with_the_most_spin_Å": 2.11, "neighbours": "1 O at 0.98 Å and 2 Y at 2.58 to 2.73 Å", "spin_on_each_atom": {"HSE06": 0.16, "DD-PBE0": 0.161, "r²SCAN": 0.153, "PBEsol": 0.146}, "spin_in_its_sphere_in_HSE06": {"s": -0.004, "p": 0.014}, "isotropic_a_MHz": {"HSE06": -21.7, "DD-PBE0": -22.7, "r²SCAN": -17.3, "PBEsol": -4.34}, "axial_b_MHz": {"HSE06": 24.2, "DD-PBE0": 24.4, "r²SCAN": 24.3, "PBEsol": 20.4}, "principal_values_in_HSE06_MHz": [-46.5, -45.3, 26.7], "axis_of_b_in_HSE06": "-0.43 0.55 0.72"}, {"nucleus": "¹⁷O", "count": 1, "place_Å": "1.54 -1.39 0.37", "from_the_nearest_atom_with_the_most_spin_Å": 1.85, "neighbours": "1 Ge at 1.85 Å and 3 Y at 2.33 to 2.54 Å", "spin_on_each_atom": {"HSE06": 0.12, "DD-PBE0": 0.12, "r²SCAN": 0.121, "PBEsol": 0.121}, "spin_in_its_sphere_in_HSE06": {"s": 0.008, "p": 0.099}, "isotropic_a_MHz": {"HSE06": -68.0, "DD-PBE0": -68.7, "r²SCAN": -71.5, "PBEsol": -62.8}, "core's_part_of_a_in_HSE06_MHz": 15.9, "axial_b_MHz": {"HSE06": -20.1, "DD-PBE0": -20.2, "r²SCAN": -20.3, "PBEsol": -18.9}, "principal_values_in_HSE06_MHz": [-108, -48.0, -47.8], "axis_of_b_in_HSE06": "0.73 -0.65 0.20", "quadrupole_coupling_eQVzz/h_MHz": {"HSE06": -5.01, "DD-PBE0": -5.01, "r²SCAN": -4.8, "PBEsol": -4.64}, "η_in_HSE06": 0.41}, {"nucleus": "¹⁷O", "count": 1, "place_Å": "1.59 0.50 -1.70", "from_the_nearest_atom_with_the_most_spin_Å": 1.82, "neighbours": "1 Ge at 1.82 Å and 3 Y at 2.32 to 2.47 Å", "spin_on_each_atom": {"HSE06": 0.081, "DD-PBE0": 0.081, "r²SCAN": 0.082, "PBEsol": 0.085}, "spin_in_its_sphere_in_HSE06": {"s": 0.005, "p": 0.066}, "isotropic_a_MHz": {"HSE06": -41.6, "DD-PBE0": -42.1, "r²SCAN": -43.7, "PBEsol": -39.0}, "core's_part_of_a_in_HSE06_MHz": 10.8, "axial_b_MHz": {"HSE06": -13.9, "DD-PBE0": -14.0, "r²SCAN": -14.3, "PBEsol": -13.5}, "principal_values_in_HSE06_MHz": [-69.5, -27.8, -27.6], "axis_of_b_in_HSE06": "-0.70 -0.11 0.71", "quadrupole_coupling_eQVzz/h_MHz": {"HSE06": -4.81, "DD-PBE0": -4.81, "r²SCAN": -4.62, "PBEsol": -4.48}, "η_in_HSE06": 0.32}, {"nucleus": "¹⁷O", "count": 1, "place_Å": "-1.23 1.20 -1.82", "from_the_nearest_atom_with_the_most_spin_Å": 2.59, "neighbours": "3 Y at 2.23 to 2.25 Å", "spin_on_each_atom": {"HSE06": 0.079, "DD-PBE0": 0.079, "r²SCAN": 0.083, "PBEsol": 0.088}, "spin_in_its_sphere_in_HSE06": {"s": 0.005, "p": 0.062}, "isotropic_a_MHz": {"HSE06": -37.0, "DD-PBE0": -37.4, "r²SCAN": -40.5, "PBEsol": -30.9}, "core's_part_of_a_in_HSE06_MHz": 9.85, "axial_b_MHz": {"HSE06": -12.1, "DD-PBE0": -12.1, "r²SCAN": -12.6, "PBEsol": -12.4}, "principal_values_in_HSE06_MHz": [-61.1, -24.9, -24.8], "axis_of_b_in_HSE06": "0.48 -0.57 0.67", "quadrupole_coupling_eQVzz/h_MHz": {"HSE06": -1.27, "DD-PBE0": -1.27, "r²SCAN": -1.39, "PBEsol": -1.48}, "η_in_HSE06": 0.59}, {"nucleus": "¹⁷O", "count": 1, "place_Å": "-0.92 1.14 1.39", "from_the_nearest_atom_with_the_most_spin_Å": 3.07, "neighbours": "1 H at 0.98 Å and 3 Y at 2.25 to 2.38 Å", "spin_on_each_atom": {"HSE06": 0.059, "DD-PBE0": 0.059, "r²SCAN": 0.06, "PBEsol": 0.052}, "spin_in_its_sphere_in_HSE06": {"s": 0.004, "p": 0.051}, "isotropic_a_MHz": {"HSE06": -34.7, "DD-PBE0": -34.6, "r²SCAN": -36.9, "PBEsol": -32.4}, "core's_part_of_a_in_HSE06_MHz": 8.4, "axial_b_MHz": {"HSE06": -10.8, "DD-PBE0": -11.0, "r²SCAN": -11.0, "PBEsol": -9.26}, "principal_values_in_HSE06_MHz": [-56.4, -23.9, -23.7], "axis_of_b_in_HSE06": "-0.49 0.53 0.69", "quadrupole_coupling_eQVzz/h_MHz": {"HSE06": -7.32, "DD-PBE0": -7.35, "r²SCAN": -7.36, "PBEsol": -6.71}, "η_in_HSE06": 0.04}, {"nucleus": "¹⁷O", "count": 1, "place_Å": "-0.47 -1.64 -1.97", "from_the_nearest_atom_with_the_most_spin_Å": 1.81, "neighbours": "1 Ge at 1.81 Å and 3 Y at 2.33 to 2.53 Å", "spin_on_each_atom": {"HSE06": 0.065, "DD-PBE0": 0.065, "r²SCAN": 0.064, "PBEsol": 0.067}, "spin_in_its_sphere_in_HSE06": {"s": 0.004, "p": 0.052}, "isotropic_a_MHz": {"HSE06": -31.1, "DD-PBE0": -31.4, "r²SCAN": -32.6, "PBEsol": -30.7}, "core's_part_of_a_in_HSE06_MHz": 8.43, "axial_b_MHz": {"HSE06": -11.1, "DD-PBE0": -11.2, "r²SCAN": -11.0, "PBEsol": -10.4}, "principal_values_in_HSE06_MHz": [-53.3, -20.1, -19.9], "axis_of_b_in_HSE06": "0.08 0.66 0.74", "quadrupole_coupling_eQVzz/h_MHz": {"HSE06": -5.78, "DD-PBE0": -5.8, "r²SCAN": -5.64, "PBEsol": -5.35}, "η_in_HSE06": 0.16}, {"nucleus": "⁸⁹Y", "count": 1, "place_Å": "3.06 -3.06 -0.23", "from_the_nearest_atom_with_the_most_spin_Å": 3.71, "neighbours": "6 O at 2.22 to 2.33 Å", "spin_on_each_atom": {"HSE06": 0.007, "DD-PBE0": 0.007, "r²SCAN": 0.008, "PBEsol": 0.01}, "spin_in_its_sphere_in_HSE06": {"s": 0.001, "p": 0.004, "d": 0.007, "f": 0.001}, "isotropic_a_MHz": {"HSE06": -7.47, "DD-PBE0": -7.42, "r²SCAN": -8.28, "PBEsol": -9.03}, "axial_b_MHz": {"HSE06": -0.74, "DD-PBE0": -0.74, "r²SCAN": -0.78, "PBEsol": -0.81}, "principal_values_in_HSE06_MHz": [-8.95, -6.75, -6.71], "axis_of_b_in_HSE06": "-0.62 0.71 0.33"}], "agreement_between_methods": {"about": "Each is against HSE06. The overlap is 1 − Σ|s − s′|/Σ(|s| + |s′|) over all atoms, and is 1 where their spins are the same. The counts and the mean are over the shells above that have a principal value of 5 MHz or more in HSE06, and the mean is of the changes' sizes, in the principal value whose axis lies nearest to that of HSE06's largest. DD-PBE0 has nearly HSE06's share of exact exchange in this host, so their agreement is little test.", "DD-PBE0": {"overlap_of_the_atoms'_spins": 1.0, "shells_with_the_same_sign_of_a": "8 of 8", "same_strongest_shell": true, "mean_change_in_the_largest_principal_value_percent": 1}, "r²SCAN": {"overlap_of_the_atoms'_spins": 0.98, "shells_with_the_same_sign_of_a": "8 of 8", "same_strongest_shell": true, "mean_change_in_the_largest_principal_value_percent": 6}, "PBEsol": {"overlap_of_the_atoms'_spins": 0.94, "shells_with_the_same_sign_of_a": "8 of 8", "same_strongest_shell": true, "mean_change_in_the_largest_principal_value_percent": 13}}, "host_crystal": {"space_group": "Ia-3", "primitive_cell_Å": ["5.3045 5.3045 5.3045", "5.3045 -5.3045 -5.3045", "-5.3045 5.3045 -5.3045"], "supercell_matrix": [[-1, 1, 0], [0, -1, 1], [1, 2, 1]], "nearest_image_Å": 15}, "run_times": ["a rough start in PBEsol or PBEsol+U, an HSE06 relaxation, and the couplings in HSE06 and then in the three other methods, in VASP (161 atoms): 6,954 s on 32 vCPUs (Intel Xeon)."]}